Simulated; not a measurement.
{"reaction": "[VO₂Cl₂(OH)]²⁻ + H⁺ + e⁻ ⇌ [VOCl₂(OH)₂]²⁻", "what": "Reduction of V(V) with 2 × chloride, at a net charge of −2, to V(IV), with a proton for each electron", "ligand": {"name": "chloride", "as_a_neutral_molecule": "HCl", "SMILES_without_its_movable_protons,_and_with_its_donors_numbered": "[Cl-:1]"}, "about": "An equilibrium in water at 25 °C and infinite dilution, of the sort that decides what wet etches, cleans and polishes dissolve and keep in solution. A complex here has one central atom, and is given in its lowest form found, with whatever number of bound waters that has. Ions and ligands are crossed to fill series, so many of these species would really precipitate, polymerise or react further, or form too slowly to be seen, and none of that is considered.", "series": ["Reduction of M(V) with 2 × chloride, at a net charge of −2, to M(IV), with a proton for each electron", "Reduction of V(V) with 2 × L, at a net charge of −2, to V(IV), with a proton for each electron", "Reduction of V(V) with n × chloride, at a net charge of −2, to V(IV), with a proton for each electron", "Reduction of V(V) with 2 × chloride, at a net charge of q, to V(IV), with a proton for each electron"], "method": {"solvent": "There are two models of the water, both inside a continuum. The fuller one gives each solute 12 explicit outer waters, beyond any that are bound to its centre. The other has no outer waters. The continuum has no hydrogen bonds, and hydrates small or highly charged ions too weakly, so without outer waters a reaction that neutralises charge is often too favourable by many powers of ten.", "structures": "The learned potential OrbMol-v2, with a cheap continuum and corrections from DFT, searched the number of bound waters, the donors, the protons' places, the shape and the conformation. The lowest forms were then relaxed in B3LYP-D4 by PySCF, in C-PCM water with SMD's radii, with def2-SVP on H to F, def2-TZVP on heavier atoms (less the main groups' f functions), and diffuse functions on N, chalcogens and halogens. They were ranked by their free energy in ωB97M-V, the main method, less 8 kJ/mol for each bound water, which is our estimate of its gain from outer waters. The lowest was given outer waters, as were any close second and any likely form with one or two more bound waters, which may last only among outer ones. The lowest of those was then taken, by that method and the potential's vibrations, or by DFT's own where those were in doubt. It's used in every method. The model with no outer waters uses the form from which that cluster was begun, which needn't be its own lowest. Except under its clusters, a species is described below as it is with no outer waters.", "outer_waters": "The learned potential searched about 250 arrangements of the outer waters on that form, and B3LYP-D4 relaxed the whole of the likeliest cluster in which the solute keeps its protons and ligands. Its vibrations are from one-sided differences of DFT's forces, less the potential's estimate of their anharmonic error. A solute X has the chemical potential of X(H₂O)₁₂, less that of (H₂O)₁₂ at a twelfth of the liquid's concentration. One minimum so stands for the liquid's many arrangements. Bound waters may come off as it relaxes, which leaves more than 12 outer ones, and those further ones are subtracted at water's own chemical potential. The solute's conformation isn't searched again among the waters, so it may keep an inner hydrogen bond that they would really open. A free ligand, or an ion with only water's ligands, usually has the mean of two or three independent searches. Any CCSD(T) value with outer waters is ωB97M-V's, plus what CCSD(T) changes in the reaction without them, in which each proton is for this counted as H₃O⁺ less H₂O. There is none if a species has another form among the waters.", "free_energies": "All methods share the terms for nuclear motion: a rigid rotor with B3LYP-D4's unscaled harmonic vibrations, from differences of its forces, with Grimme's free-rotor entropy for modes under about 100 cm⁻¹. Small imaginary wavenumbers, which waters' nearly free turns often give, count as real. The terms include the spin's multiplicity and the symmetry number, which for a complex and its clusters is that of its donors on the nearest ideal polyhedron, halved if it's chiral and its ligand isn't. A linear complex has the whole molecule's, if that is larger. Other forms, conformers and orbital degeneracy aren't counted. Solutes are at 1 mol/L, and water is the pure liquid.", "stand_ins": "So it searched again, with a closed-shell element standing in for the centre, for the forms and outer waters of [VO₂Cl₂(OH)]²⁻, and for the forms and outer waters of [VOCl₂(OH)₂]²⁻. DFT relaxed both results with the real element, and the second was taken if it was clearly lower or a new form.", "energies": "Final energies are single points by PySCF, in the def2-TZVPD basis with density fitting, in SMD's continuum of water at 25 °C, with SMD18's radii for Br and I and at least 2 Å for each metal. Elements past Kr have def2's scalar-relativistic core potentials, and there is no other relativity, no spin–orbit coupling and no counterpoise correction. The second continuum is C-PCM, with 1.2 times the van der Waals radii (1.32 Å for H, and at least 2.4 Å for metals) and no surface tensions. The values in a vacuum are on the same structures. There most ions with two or more negative charges don't bind their last electrons, which only the basis holds in. Open shells are unrestricted. Several fillings of the centre's open shell were tried where its levels lie close.", "water": "With outer waters, a water molecule's chemical potential is the step from (H₂O)₁₂ to (H₂O)₁₃, by the means of about 16 searches of each. Without them, it's that of one molecule in the continuum, at 55.34 mol/L.", "electrons": "The electron is at the standard hydrogen electrode, with H₂ gas at 1 bar calculated in the same method.", "properties": "Charges, spins and Wiberg's bond orders are of ωB97M-V's orbitals in SMD, in intrinsic atomic orbitals that are built on the free atoms' Hartree–Fock orbitals. The frontier levels are that calculation's too, where the lowest empty one is often a diffuse state, and the dipole is about the centre of mass.", "tests": "Of 464 species that were searched again with twice the starts, 13 came out over 14 kJ/mol lower with outer waters, which is 2.5 powers of ten in a constant, and 13 as much higher. The largest fall was 25 kJ/mol. Of 925 searches of outer waters on ions that had several, 1 ended over 25 kJ/mol above their middle one, or the lower of two. Such a stray is left out, but wouldn't be noticed in a complex with a ligand, which nearly always has only one. In 189 reactions with no outer waters, ωB97M-V/def2-QZVPPD was 2.9 kJ/mol from the main method on average (4.2% of their free energies' mean size). In 189 reactions with no outer waters, ωB97M-V by Psi4 was 0.9 kJ/mol from the main method on average (1.3% of their free energies' mean size).", "runs": "The runs below include those on rival forms, whose warnings needn't apply to the forms that are used."}, "results": [{"model": "with 12 outer waters", "equation": "[VO₂Cl₂(OH)]²⁻ + H⁺ + e⁻ ⇌ [VOCl₂(OH)₂]²⁻", "known_error": "Against 76 potentials that were measured, or follow from measured constants, ωB97M-V's values with 12 outer waters were 0.20 V off on average (34% of their mean size), with a mean error of +0.12. The other methods' average misses were: PBE0-D3(BJ) 0.19, r²SCAN-D4 0.31, CCSD(T) 0.08 (on 12). Between like-charged cases that differ only in the ion or the ligand, the 104 changes were off by 35% of their measured mean size, and 96% of the 83 of 0.2 V or more had the right sign. Within one oxidation state, the 46 changes were off by 14% of their measured mean size, and 100% of the 35 of 0.2 V or more had the right sign. The check of ωB97M-V, whose marks were 0.3 V, 50% and 85%, was passed. For the 2 with this case's charges, the mean error was −0.12. For the 6 with this ligand, the mean error was +0.02, with a standard deviation of 0.19. Too few have this ion to give an error for those.", "scatter": "Independent searches of one solute's outer waters scatter by about 6 kJ/mol, which here is a standard deviation of about 0.08 in the value.", "standard potential against the hydrogen electrode, in V": {"ωB97M-V": 1.11, "PBE0-D3(BJ)": 0.97, "r²SCAN-D4": 0.44}, "agreement": "The 3 methods agree in sign, and span 0.67, or 60% of ωB97M-V's value. They share the structures and the model of the water, whose errors aren't in that spread."}, {"model": "with no outer waters", "equation": "[VO₂Cl₂(OH)]²⁻ + H⁺ + e⁻ ⇌ [VOCl₂(OH)₂]²⁻", "known_error": "Against 76 potentials that were measured, or follow from measured constants, ωB97M-V's values with no outer waters were 0.47 V off on average (83% of their mean size), with a mean error of +0.43. The other methods' average misses were: PBE0-D3(BJ) 0.36, r²SCAN-D4 0.27, LC-ωPBE-D3(BJ) 0.44, CCSD(T) 0.29 (on 12). Between like-charged cases that differ only in the ion or the ligand, the 104 changes were off by 29% of their measured mean size, and 99% of the 83 of 0.2 V or more had the right sign. Within one oxidation state, the 46 changes were off by 18% of their measured mean size, and 100% of the 35 of 0.2 V or more had the right sign. The check of ωB97M-V, whose marks were 0.3 V, 50% and 85%, was missed. For the 2 with this case's charges, the mean error was −0.19. For the 6 with this ligand, the mean error was +0.51, with a standard deviation of 0.38. Too few have this ion to give an error for those.", "standard potential against the hydrogen electrode, in V": {"ωB97M-V": 0.99, "PBE0-D3(BJ)": 0.84, "r²SCAN-D4": 0.32, "LC-ωPBE-D3(BJ)": 0.99}, "agreement": "The 4 methods agree in sign, and span 0.67, or 68% of ωB97M-V's value. They share the structures and the model of the water, whose errors aren't in that spread.", "in_another_continuum": {"ωB97M-V in C-PCM": 0.98}}], "change_per_unit_of_pH_V": -0.059, "free_energy's_parts_kJ_per_mol, with H₂ as the reductant": {"ωB97M-V energy in a vacuum": -119.2, "ωB97M-V SMD solvation": -3.4, "B3LYP-D4 nuclear motion, with spin and symmetry": 26.8, "total with no outer waters": -95.8, "ωB97M-V change to the model with outer waters": -11.5, "total with 12 outer waters": -107.3}, "species": [{"species": "[VO₂Cl₂(OH)]²⁻", "spin": "singlet", "coordination_number": 5, "shape": "trigonal bipyramidal", "opposite_each_other": ["Cl and Cl"], "bonds_to_the_centre": [{"donor": "Cl", "B3LYP-D4_lengths_Å": [2.411, 2.521], "ωB97M-V_bond_orders": [0.49, 0.4]}, {"donor": "O", "B3LYP-D4_lengths_Å": [1.628, 1.629], "ωB97M-V_bond_orders": [1.76, 1.76]}, {"donor": "OH", "B3LYP-D4_lengths_Å": [1.901], "ωB97M-V_bond_orders": [0.6]}], "ωB97M-V_charges_e": {"V": 1.31, "Cl, on average": -0.67, "OH": -0.59, "O, on average": -0.69}, "most_positive_proton": {"on": "O", "ωB97M-V_charge_e": 0.373, "B3LYP-D4_bond_length_Å": 0.97}, "ωB97M-V_levels_eV": {"highest filled": -9.473, "lowest empty": 0.304}, "ωB97M-V_dipole_D": 1.8, "ωB97M-V_SMD_solvation_energy_kJ_per_mol": -800.8, "B3LYP-D4_zero_point_energy_kJ_per_mol": 55.1, "symmetry_number": 2, "searched": {"relaxations by the learned potential": 264, "constitutions ranked by DFT": 15, "forms that DFT began to relax": 12}, "B3LYP-D4_harmonic_wavenumbers_cm⁻¹": "83 140 160 227 234 235 263 281 321 337 561 721 929 961 3765", "B3LYP-D4_atoms_Å": "V 0.000 0.000 0.000; Cl 0.525 1.291 -2.100; Cl -1.057 -1.229 1.785; O -1.749 0.079 -0.740; O 1.096 -1.147 -0.365; O 0.640 1.161 0.946; H -1.735 0.564 -1.580", "forms_compared_with_outer_waters": {"about": "Each is from its own search, and as DFT left it. Their free energies are by ωB97M-V and the learned potential's vibrations, and are unsure by about 10 kJ/mol. ", "forms": [{"form": "[VO₂Cl₂(OH)]²⁻", "spin": "singlet", "shape": "trigonal bipyramidal", "donors": {"Cl": 2, "OH": 1, "O": 2}, "free_energy_kJ_per_mol": 0}, {"form": "[VO₂Cl₂(OH)(H₂O)]²⁻", "spin": "singlet", "shape": "octahedral", "donors": {"Cl": 2, "OH": 1, "O": 2, "H₂O": 1}, "free_energy_kJ_per_mol": 6}]}, "its_clusters_with_outer_waters": [{"hydrogen_bonds_given_to_the_outer_waters": 1, "hydrogen_bonds_taken_from_them": 9, "ωB97M-V_charge_on_them_e": -0.42, "B3LYP-D4_bonds_to_the_centre_Å": {"Cl": [2.365, 2.663], "O": [1.633, 1.634], "OH": [1.833]}, "ωB97M-V_chemical_potential_less_that_with_no_outer_waters_kJ_per_mol": -1.5}], "the_first_cluster's_B3LYP-D4_atoms_Å": "V 0.000 0.000 0.000; Cl 0.757 1.334 -2.176; Cl -0.865 -1.358 1.732; O -0.932 -0.993 -1.227; O 1.580 -0.294 0.295; O -0.490 1.441 0.592; H -1.239 -0.596 -2.077; O -4.918 -1.702 1.511; H -4.496 -0.885 1.872; H -5.838 -1.455 1.337; O -1.117 3.943 -2.002; H -0.782 4.569 -2.661; H -0.569 3.138 -2.126; O 3.318 1.660 1.314; H 3.069 2.398 0.714; H 2.730 0.931 1.023; O -1.941 0.241 -3.535; H -1.256 0.921 -3.408; H -2.728 0.558 -3.026; O -0.075 4.204 0.594; H -0.497 4.294 -0.289; H -0.195 3.249 0.783; O -3.613 -1.786 -0.953; H -2.655 -1.595 -0.838; H -4.011 -1.798 -0.053; O 2.875 -2.483 -0.827; H 2.421 -1.704 -0.434; H 3.819 -2.297 -0.710; O -4.116 0.757 -1.940; H -3.795 1.322 -1.202; H -4.042 -0.162 -1.583; O 2.419 3.590 -0.526; H 2.048 2.922 -1.138; H 1.614 3.936 -0.074; O -3.455 0.452 2.397; H -3.441 1.128 1.676; H -2.608 -0.026 2.287; O -3.610 1.667 4.881; H -3.564 1.224 4.000; H -4.392 1.285 5.305; O -3.114 2.162 0.258; H -2.143 1.990 0.295; H -3.212 3.122 0.349"}, {"species": "[VOCl₂(OH)₂]²⁻", "spin": "doublet", "spins_tried": ["doublet"], "ωB97M-V_⟨S²⟩": 0.763, "coordination_number": 5, "shape": "trigonal bipyramidal", "opposite_each_other": ["Cl and Cl"], "bonds_to_the_centre": [{"donor": "Cl", "B3LYP-D4_lengths_Å": [2.461, 2.466], "ωB97M-V_bond_orders": [0.42, 0.42]}, {"donor": "O", "B3LYP-D4_lengths_Å": [1.621], "ωB97M-V_bond_orders": [1.83]}, {"donor": "OH", "B3LYP-D4_lengths_Å": [1.903, 1.903], "ωB97M-V_bond_orders": [0.63, 0.63]}], "ωB97M-V_charges_e": {"V": 1.3, "Cl, on average": -0.7, "OH, on average": -0.6, "O": -0.71}, "ωB97M-V_spin_on_the_centre": 1.1, "most_positive_proton": {"on": "O", "ωB97M-V_charge_e": 0.368, "B3LYP-D4_bond_length_Å": 0.97}, "ωB97M-V_levels_eV": {"highest filled": -8.849, "lowest empty": 0.798}, "ωB97M-V_dipole_D": 1.27, "ωB97M-V_SMD_solvation_energy_kJ_per_mol": -804.2, "B3LYP-D4_zero_point_energy_kJ_per_mol": 82.5, "symmetry_number": 2, "searched": {"relaxations by the learned potential": 264, "constitutions ranked by DFT": 12, "forms that DFT began to relax": 12}, "B3LYP-D4_harmonic_wavenumbers_cm⁻¹": "82 131 199 208 220 233 241 252 279 416 420 539 574 745 760 956 3765 3768", "B3LYP-D4_atoms_Å": "V 0.000 0.000 0.000; Cl 1.368 1.099 -1.732; Cl -1.161 -0.561 2.096; O -1.139 1.524 -0.062; O -0.474 -1.284 -0.869; O 1.629 -0.186 0.967; H 2.372 0.091 0.409; H -1.799 1.466 0.647", "its_clusters_with_outer_waters": [{"hydrogen_bonds_given_to_the_outer_waters": 0, "hydrogen_bonds_taken_from_them": 8, "ωB97M-V_charge_on_them_e": -0.47, "B3LYP-D4_bonds_to_the_centre_Å": {"Cl": [2.428, 2.454], "O": [1.633], "OH": [1.894, 1.897]}, "ωB97M-V_chemical_potential_less_that_with_no_outer_waters_kJ_per_mol": -12.9}], "the_first_cluster's_B3LYP-D4_atoms_Å": "V 0.000 0.000 0.000; Cl 1.287 1.918 -0.828; Cl -1.524 -1.348 1.326; O -1.525 1.015 -0.492; O 0.464 -1.120 -1.095; O 1.092 0.095 1.544; H 1.810 0.740 1.447; H -2.347 0.601 -0.187; O 1.211 -3.702 -0.275; H 1.831 -4.010 -0.977; H 0.914 -2.820 -0.588; O 2.374 0.879 -3.702; H 1.541 0.400 -3.937; H 2.124 1.331 -2.872; O 3.038 -4.223 -2.317; H 3.077 -3.251 -2.480; H 2.633 -4.598 -3.113; O 5.177 1.359 -2.909; H 4.955 1.373 -1.950; H 4.331 1.143 -3.339; O 4.508 -1.383 0.062; H 4.034 -1.469 -0.797; H 3.850 -1.698 0.727; O -0.053 -0.456 -3.844; H 0.088 -0.819 -2.946; H -0.677 0.293 -3.682; O -1.684 1.657 -3.096; H -1.656 1.450 -2.120; H -2.616 1.570 -3.345; O -1.398 -4.395 0.249; H -0.446 -4.328 0.003; H -1.597 -3.491 0.565; O 2.504 -2.252 1.793; H 2.079 -2.862 1.151; H 1.952 -1.430 1.749; O 2.968 -1.491 -2.255; H 3.006 -0.723 -2.864; H 2.096 -1.377 -1.814; O 4.438 1.353 -0.192; H 3.485 1.541 -0.301; H 4.475 0.381 -0.007; O -1.704 -6.158 2.343; H -1.604 -5.534 1.583; H -2.322 -6.833 2.026"}], "run_times": ["a search by a learned potential (OrbMol-v2, with a cheap continuum), with single points and forces by B3LYP-D4 in C-PCM water in PySCF, 2 runs (13 to 14 atoms): 110 to 212 s each on 8 vCPUs (AMD EPYC, Intel Xeon).", "relaxation of the likeliest forms by B3LYP-D4 in C-PCM water, in PySCF, 4 runs (11 to 13 atoms): 158 to 435 s each on 8 vCPUs (AMD EPYC, Intel Xeon).", "a search by a learned potential (OrbMol-v2, with a cheap continuum and a closed-shell stand-in for the centre), with single points and forces by B3LYP-D4 in C-PCM water in PySCF, 2 runs (11 to 13 atoms): 168 to 198 s each on 8 vCPUs (AMD EPYC, Intel Xeon).", "a search by a learned potential (OrbMol-v2, with a cheap continuum), with single points by B3LYP-D4 in C-PCM water in PySCF (3 atoms): 18 s on 8 vCPUs (AMD EPYC).", "relaxation of the likeliest forms by B3LYP-D4 in C-PCM water, in PySCF (3 atoms): 17 s on 4 vCPUs (AMD EPYC).", "vibrations by B3LYP-D4 in C-PCM water, in PySCF, 4 runs (2 to 8 atoms): 5 to 228 s each on 4 vCPUs (AMD EPYC).", "def2-TZVPD single points in PySCF, in four functionals in SMD water, and in ωB97M-V also in C-PCM and a vacuum, 6 runs (2 to 8 atoms): 5 to 303 s each on 4 vCPUs (AMD EPYC).", "a search for forms with more bound waters by a learned potential (OrbMol-v2, with a cheap continuum), with single points by B3LYP-D4 in C-PCM water in PySCF, 2 runs (11 to 13 atoms): 61 to 69 s each on 8 vCPUs (AMD EPYC).", "a search of outer waters by a learned potential (OrbMol-v2, with a cheap continuum), 3 runs (43 to 46 atoms): 626 to 1,239 s each on 32 vCPUs (AMD EPYC).", "relaxation with outer waters by B3LYP-D4 in C-PCM water, in PySCF, 6 runs (43 to 46 atoms): 501 to 2,728 s each on 16 vCPUs (AMD EPYC, Intel Xeon).", "a search of outer waters by a learned potential (OrbMol-v2, with a cheap continuum), with a closed-shell stand-in for the centre, 3 runs (43 to 46 atoms): 734 to 902 s each on 32 vCPUs (AMD EPYC, Intel Xeon).", "def2-TZVPD single points in PySCF, in three functionals in SMD water, 3 runs (43 to 46 atoms): 1,214 to 1,455 s each on 16 vCPUs (Intel Xeon).", "vibrations with outer waters by B3LYP-D4 in C-PCM water, in PySCF, 4 runs (43 to 44 atoms): 1,211 to 2,616 s each on 32 vCPUs (AMD EPYC, Intel Xeon).", "relaxation by B3LYP-D4 in C-PCM water, in PySCF (2 atoms): 17 s on 4 vCPUs (AMD EPYC)."]}